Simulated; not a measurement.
{"material": "amorphous SiO₂/largely crystalline HfO₂ with an oxide layer of 75% Sr and 25% Zr", "family": "dipole layers between amorphous silica and largely crystalline hafnia", "design": {"dopant": "Sr", "codopant": "Zr", "share": 25}, "added_cations_1e14_per_cm2": {"Sr": 5.44, "Zr": 1.81}, "method": "Learned potentials made this structure. NEP89 quenched the two films, and PET-MAD relaxed them, and then, with every mass set to 25 u, melted the middle of the stack at 5000 K, held it at 3200 K for 4.5 ps, cooled it to 1400 K in 9 ps and then to 100 K, and relaxed it. r²SCAN at 500 eV (PAW, Γ point, dipole correction) then relaxed it for up to 12 steps, towards 0.12 eV/Å. Atoms tagged 0 stayed where the potentials put them, and those tagged 2 moved as one body. The undoped stacks' and crystalline oxides' values were calculated beforehand in the DFT code, with the same PAW files. A threshold shift is the vacuum step of a blank, which is the same stack with a layer of HfO₂, less this stack's.", "check_against_measurements": "This method missed its check: for six elements, differences between mean shifts were 0.32 V off, where 0.25 was allowed and predicting no change gives 0.44. That supports a large change's direction, and not its size. The other quantities are unchecked. Measured with Sr alone, in other stacks: the most negative of five caps of unknown dose (Kirsch et al., Applied Physics Letters, 2008), whose shifts were 0.25 to 0.6 V in size (Sivasubramani et al., VLSI Symposium 2007). No measured shift was compared for Zr.", "limits": "There is no silicon channel, gate metal or fixed charge, and the layer was put at the interface by hand. The potentials have no explicit long-range electrostatics. PET-MAD's energies favour large dipoles more than r²SCAN's do, so it probably exaggerates differences between layers. The slab's free faces can set its gap. The melt's height is fixed by an assumed volume for each oxide, which the added thickness mostly repeats.", "note": "This is one small glass. Its step scatters from glass to glass by 0.6 to 1.2 V, depending on the layer, so only the mean of many is a prediction. A state's shares are as the DFT code divides it among the atoms, and another division would give other shares.", "zero_of_the_shifts": "The blank only adds HfO₂ to HfO₂, which should shift nothing, yet its vacuum step lies 0.26 ± 0.05 V from that of the stack with no layer, for an unknown cause. So the zero of these shifts is unsure by about that much, and those from the blank were mostly more negative than the measured ones.", "threshold_shift_of_all_cells_V": {"mean": -1.057, "standard_error": 0.075, "cells": 128, "mean_from_the_stack_with_no_layer": -0.793}, "r2SCAN": {"vacuum_step_hafnia_less_silica_eV": -0.994, "slab_gap_eV": 3.674, "highest_filled_state_shares": {"Si": 0.03, "O": 0.95, "Hf": 0.0, "Zr": 0.0, "Sr": 0.01}, "lowest_empty_state_shares": {"Si": 0.0, "O": 0.38, "Hf": 0.34, "Zr": 0.27, "Sr": 0.0}, "threshold_shift_V": -1.027, "largest_force_left_eV_per_angstrom": 0.097, "dopants": {"Sr": {"effective_coordination_number": 4.75, "oxygen_bond_angstrom": 2.498, "share_of_its_oxygens_on_Si": 0.59, "share_of_its_oxygens_on_Hf": 0.64}, "Zr": {"effective_coordination_number": 5.0, "oxygen_bond_angstrom": 2.043, "share_of_its_oxygens_on_Si": 0.18, "share_of_its_oxygens_on_Hf": 0.82}}, "Si_O_Si_bridges": 39, "oxygens_on_one_Si": 18, "O_O_bonds": 0}, "structure_from_the_learned_potentials": {"cell_angstrom": [10.5, 10.5, 29.0], "elements": "Si O O Si O O Si O O O O O O O O O O O Si Si O Si O O O O Si Si O O Si O O Si Si O Si O Si Si O O O O Si Si O O O O O O O Si Si O O O Si Si Si O O Si O O O Si O O O Si O Hf Hf O Hf O O O Hf O O Hf O O O O O O Hf Hf Hf O O O O Hf O Hf Hf O O Hf Hf O O Hf O Hf Hf O Hf O Hf O Hf O O O O O Hf O O Hf O O O Hf O O O O O O O O O O O Hf O Hf O O Zr Sr O Sr O O O Sr O O Sr Sr Zr Sr O O", "tags": "110110010111001001101111011001000100010100000111100100100011011010001010111222122112212221121211222211121221122221121111221122121121211221221112111111111111111111", "positions_angstrom": [[2.21, 10.328, 10.606], [3.645, 6.72, 9.726], [6.627, 9.704, 5.344], [10.402, 8.517, 14.249], [8.488, 3.486, 12.551], [6.718, 4.893, 7.538], [4.509, 2.993, 8.251], [5.838, 2.998, 9.148], [7.6, 8.615, 7.635], [8.518, 0.087, 12.341], [9.348, 5.951, 12.241], [7.729, 1.855, 10.649], [5.556, 5.339, 5.2], [1.045, 4.351, 5.861], [3.668, 9.951, 9.846], [8.348, 3.036, 8.201], [1.243, 9.675, 5.474], [7.78, 4.429, 10.157], [9.025, 4.845, 13.343], [0.204, 8.68, 6.251], [4.885, 8.244, 11.68], [5.235, 1.768, 14.369], [2.608, 10.294, 12.139], [1.119, 9.111, 10.263], [4.457, 6.346, 7.32], [6.001, 9.158, 14.233], [5.044, 6.987, 10.639], [7.862, 9.688, 6.42], [9.864, 2.401, 6.164], [1.92, 3.864, 10.683], [4.021, 10.445, 8.36], [7.293, 3.114, 5.752], [2.915, 6.08, 5.227], [1.061, 2.805, 9.86], [3.371, 5.82, 8.383], [4.822, 3.277, 6.671], [7.117, 3.914, 8.781], [10.053, 2.978, 10.444], [1.555, 5.878, 6.117], [8.559, 3.219, 10.974], [3.652, 4.265, 8.8], [3.831, 10.454, 5.24], [1.917, 5.953, 7.698], [3.85, 1.557, 8.45], [6.113, 4.17, 6.199], [8.247, 0.342, 10.776], [9.078, 8.069, 9.699], [0.17, 10.106, 14.555], [1.608, 1.252, 10.088], [1.891, 1.73, 6.093], [5.171, 9.845, 7.378], [7.145, 9.799, 10.126], [8.015, 0.734, 6.909], [0.844, 2.901, 6.597], [10.393, 3.243, 15.36], [9.223, 9.119, 5.742], [2.683, 10.059, 7.525], [0.941, 3.118, 8.211], [10.259, 9.197, 9.37], [7.496, 8.45, 9.257], [2.395, 0.167, 6.038], [10.383, 4.389, 14.178], [6.347, 7.393, 9.66], [8.362, 2.306, 6.73], [9.534, 0.099, 9.755], [4.749, 7.971, 5.321], [0.517, 7.113, 5.859], [4.431, 6.442, 5.706], [8.807, 8.573, 14.152], [0.293, 8.938, 7.858], [1.363, 2.839, 15.863], [5.069, 9.499, 5.779], [7.832, 5.361, 14.297], [6.026, 10.058, 15.954], [8.703, 0.269, 14.349], [3.735, 9.041, 21.98], [4.852, 7.293, 22.269], [6.217, 0.29, 23.742], [9.726, 1.578, 18.061], [3.733, 5.546, 21.981], [4.85, 0.292, 22.266], [0.221, 5.883, 17.986], [8.029, 10.194, 16.378], [7.516, 9.035, 23.37], [3.735, 2.044, 21.979], [9.424, 3.911, 16.54], [8.985, 5.539, 21.981], [6.261, 2.036, 21.783], [8.66, 0.286, 23.792], [2.137, 9.225, 17.66], [1.205, 5.443, 19.745], [2.267, 9.04, 23.374], [9.214, 3.41, 18.425], [3.411, 3.794, 23.793], [0.801, 7.862, 13.072], [7.71, 8.414, 18.891], [8.66, 3.784, 23.791], [4.85, 3.794, 22.267], [8.665, 7.288, 23.798], [7.512, 2.035, 23.368], [8.905, 10.307, 18.332], [7.883, 5.46, 18.84], [0.558, 7.65, 15.496], [2.264, 2.042, 23.369], [9.097, 7.027, 18.695], [0.968, 3.792, 23.743], [8.986, 9.035, 21.98], [4.353, 9.662, 12.964], [2.095, 7.215, 19.302], [10.104, 7.287, 22.272], [10.1, 3.787, 22.268], [1.015, 9.03, 21.79], [7.515, 5.536, 23.37], [10.047, 10.308, 20.058], [5.892, 9.124, 19.471], [3.416, 7.294, 23.8], [3.016, 2.13, 19.834], [5.314, 5.147, 17.619], [5.027, 3.749, 20.206], [10.229, 8.659, 18.015], [6.263, 9.034, 21.786], [6.223, 7.288, 23.743], [1.56, 7.403, 17.249], [7.205, 0.341, 19.265], [6.218, 3.79, 23.741], [2.264, 5.542, 23.373], [4.425, 0.782, 15.443], [1.011, 2.036, 21.785], [4.336, 2.06, 18.362], [1.205, 9.261, 19.576], [6.262, 5.537, 21.785], [5.225, 7.256, 20.016], [1.013, 5.536, 21.787], [10.178, 4.026, 20.088], [4.815, 0.317, 20.211], [3.41, 0.293, 23.792], [8.984, 2.035, 21.977], [2.067, 0.527, 19.577], [0.973, 7.287, 23.748], [0.969, 0.292, 23.742], [3.286, 8.767, 14.353], [5.926, 5.444, 19.373], [5.326, 9.25, 17.606], [10.1, 0.286, 22.268], [4.89, 1.192, 12.898], [5.45, 5.713, 11.476], [2.327, 7.026, 14.235], [0.953, 6.187, 11.214], [2.301, 3.876, 19.192], [7.259, 7.248, 12.873], [2.754, 6.301, 16.133], [6.771, 1.366, 14.846], [2.732, 5.764, 12.889], [6.902, 4.06, 15.972], [7.273, 2.998, 18.42], [9.542, 1.969, 14.821], [3.376, 3.984, 16.681], [2.018, 0.394, 15.903], [6.018, 1.963, 19.528], [3.993, 3.912, 12.058], [10.197, 7.157, 20.247], [4.875, 3.31, 14.608]]}, "structure_after_r2SCAN": {"cell_angstrom": [10.5, 10.5, 29.0], "elements": "Si O O Si O O Si O O O O O O O O O O O Si Si O Si O O O O Si Si O O Si O O Si Si O Si O Si Si O O O O Si Si O O O O O O O Si Si O O O Si Si Si O O Si O O O Si O O O Si O Hf Hf O Hf O O O Hf O O Hf O O O O O O Hf Hf Hf O O O O Hf O Hf Hf O O Hf Hf O O Hf O Hf Hf O Hf O Hf O Hf O O O O O Hf O O Hf O O O Hf O O O O O O O O O O O Hf O Hf O O Zr Sr O Sr O O O Sr O O Sr Sr Zr Sr O O", "tags": "110110010111001001101111011001000100010100000111100100100011011010001010111222122112212221121211222211121221122221121111221122121121211221221112111111111111111111", "positions_angstrom": [[2.214, 10.248, 10.604], [3.631, 6.703, 9.726], [6.627, 9.704, 5.344], [10.494, 8.211, 14.138], [8.468, 3.345, 12.544], [6.718, 4.893, 7.538], [4.509, 2.993, 8.251], [5.837, 3.002, 9.151], [7.6, 8.615, 7.635], [8.495, -0.085, 12.286], [9.453, 5.743, 12.252], [7.739, 1.779, 10.616], [5.556, 5.339, 5.2], [1.045, 4.351, 5.861], [3.672, 9.912, 9.832], [8.348, 3.036, 8.201], [1.243, 9.675, 5.474], [7.8, 4.377, 10.17], [9.102, 4.647, 13.355], [0.204, 8.68, 6.251], [4.888, 8.127, 11.647], [5.332, 1.528, 14.223], [2.646, 10.223, 12.136], [1.122, 9.034, 10.266], [4.457, 6.346, 7.32], [6.128, 8.931, 14.106], [5.059, 6.897, 10.6], [7.862, 9.688, 6.42], [9.864, 2.401, 6.164], [1.989, 3.701, 10.66], [4.021, 10.445, 8.36], [7.293, 3.114, 5.752], [2.915, 6.08, 5.227], [1.07, 2.706, 9.841], [3.371, 5.82, 8.383], [4.822, 3.277, 6.671], [7.117, 3.914, 8.781], [10.074, 2.94, 10.443], [1.555, 5.878, 6.117], [8.568, 3.138, 10.96], [3.652, 4.265, 8.8], [3.831, 10.454, 5.24], [1.917, 5.953, 7.698], [3.85, 1.557, 8.45], [6.113, 4.17, 6.199], [8.227, 0.257, 10.746], [9.069, 8.01, 9.683], [0.211, 9.774, 14.571], [1.573, 1.14, 10.046], [1.891, 1.73, 6.093], [5.171, 9.845, 7.378], [7.114, 9.747, 10.078], [8.015, 0.734, 6.909], [0.844, 2.901, 6.597], [10.427, 2.872, 15.24], [9.223, 9.119, 5.742], [2.683, 10.059, 7.525], [0.941, 3.118, 8.211], [10.261, 9.138, 9.377], [7.492, 8.397, 9.241], [2.395, 0.167, 6.038], [10.443, 4.095, 14.142], [6.353, 7.32, 9.618], [8.362, 2.306, 6.73], [9.526, 0.034, 9.742], [4.749, 7.971, 5.321], [0.517, 7.113, 5.859], [4.431, 6.442, 5.706], [8.906, 8.27, 13.974], [0.293, 8.938, 7.858], [1.381, 2.459, 15.772], [5.069, 9.499, 5.779], [7.933, 5.185, 14.326], [6.028, 9.766, 15.838], [8.733, -0.073, 14.284], [3.741, 8.496, 21.808], [4.858, 6.748, 22.096], [6.224, -0.255, 23.569], [9.778, 1.042, 17.875], [3.74, 5.002, 21.808], [4.856, -0.253, 22.094], [0.268, 5.393, 17.786], [8.023, 9.801, 16.259], [7.522, 8.49, 23.197], [3.741, 1.499, 21.806], [9.424, 3.453, 16.435], [8.992, 4.994, 21.808], [6.268, 1.491, 21.61], [8.666, -0.259, 23.619], [2.164, 8.749, 17.53], [1.19, 4.934, 19.57], [2.273, 8.495, 23.201], [9.221, 2.844, 18.277], [3.417, 3.249, 23.62], [0.956, 7.671, 12.953], [7.72, 7.893, 18.668], [8.666, 3.239, 23.618], [4.856, 3.25, 22.094], [8.671, 6.743, 23.625], [7.518, 1.49, 23.195], [8.919, 9.787, 18.197], [7.893, 4.942, 18.669], [0.615, 7.25, 15.335], [2.271, 1.497, 23.196], [9.112, 6.5, 18.46], [0.975, 3.248, 23.57], [8.993, 8.49, 21.808], [4.389, 9.538, 12.93], [2.076, 6.728, 19.179], [10.11, 6.742, 22.1], [10.106, 3.242, 22.095], [1.022, 8.486, 21.617], [7.521, 4.992, 23.197], [10.06, 9.8, 19.913], [5.926, 8.598, 19.295], [3.422, 6.75, 23.627], [3.038, 1.641, 19.658], [5.32, 4.682, 17.501], [5.024, 3.2, 20.034], [10.254, 8.171, 17.874], [6.269, 8.489, 21.613], [6.229, 6.743, 23.57], [1.584, 6.937, 17.102], [7.249, -0.186, 19.183], [6.225, 3.246, 23.568], [2.27, 4.998, 23.2], [4.419, 0.448, 15.122], [1.018, 1.491, 21.612], [4.339, 1.535, 18.158], [1.23, 8.769, 19.423], [6.269, 4.993, 21.612], [5.248, 6.732, 19.851], [1.019, 4.991, 21.614], [10.184, 3.494, 19.916], [4.823, -0.217, 20.032], [3.417, -0.251, 23.619], [8.99, 1.49, 21.804], [2.069, 0.049, 19.423], [0.979, 6.742, 23.576], [0.975, -0.253, 23.57], [3.394, 8.523, 14.304], [5.953, 4.918, 19.248], [5.359, 8.851, 17.446], [10.107, -0.258, 22.095], [5.12, 1.003, 12.711], [5.477, 5.588, 11.373], [2.452, 6.778, 14.122], [1.01, 5.972, 11.142], [2.315, 3.385, 19.02], [7.29, 6.984, 12.787], [2.842, 5.938, 15.97], [6.808, 1.126, 14.865], [2.833, 5.533, 12.766], [6.952, 3.739, 15.875], [7.277, 2.464, 18.265], [9.593, 1.638, 14.62], [3.394, 3.598, 16.513], [2.073, 0.036, 15.884], [6.017, 1.418, 19.356], [4.1, 3.699, 11.93], [10.136, 6.576, 20.062], [4.938, 3.055, 14.496]]}, "run_times": ["melt and quench of 2 cells with the learned potential PET-MAD, 64 runs (162 atoms): 3,407 to 6,170 s each on 4 vCPUs (AMD EPYC).", "r²SCAN relaxation, 128 runs (162 atoms): 111 to 1,262 s each on 16 vCPUs (AMD EPYC, Intel Xeon).", "HSE06 single point, 4 runs (162 atoms): 439 to 702 s each on 16 vCPUs (AMD EPYC)."]}